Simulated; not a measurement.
{"series": "Sharp joins with Ni-terminated NiAl(001)", "what_changes": "the other conductor, and with it the match of the lattices", "about": "These values are gathered from the members' own records, and the series may have further members that aren't given here. A pair of members is compared in the methods that have both. The methods disagree on it if two put it in opposite orders, each by more than any stated margin, and it's otherwise too close to tell if one is within that margin. Signs are counted likewise. A percentage is null where the mean size is within the margin. Agreement between methods doesn't show that they're right.", "quantities": [{"quantity": "the specific resistance at 300 K, in fΩ m²", "methods_and_checks": ["Landauer transmission at zero bias between perfect leads, by plane-wave DFT, with every method on one structure. The value is 1/G − (1/G₁ + 1/G₂)/2, where G₁ and G₂ are the ballistic conductances of the two leads alone. This method missed its lab check. On sharp joins of 27 pairs of elemental metals, the main method differed from the resistances measured in cold, mostly sputtered multilayers by a factor of 1.8 on average, with 16 too high, and several off by over threefold. A magnet counted by a quarter of the sum of its two spins' resistances. Without the 4 pairs that mix most in those samples the mean factor was 1.6. Where two pairs' measurements differ by over 75%, it ordered them rightly 83% of the time. Through a layer of h-BN it was many orders of magnitude under the one measurement, whose transferred sheet may not have been in clean contact. We found no usable measurement for a conducting liner, a residue or a compound's join."], "members": [{"member": "Cu(001)", "note": "5:4 cells of Cu:NiAl, with their closest rows 27° apart and strains of up to 0.7%. Other forms, in r²SCAN: 0.626 (0.03 J/m² higher).", "r²SCAN": 0.694, "PBEsol": 0.684, "LAK": 0.707}, {"member": "Mo(001)", "note": "4:5 cells of Mo:NiAl, with their closest rows 27° apart and strains of up to 0.8%.", "r²SCAN": 2.24, "PBEsol": 2.1, "LAK": 2.35}], "agreement": {"margin": 0.02, "all methods": {"on_each_member's_sign": {"agree": 2, "disagree": 0}, "on_each_pair's_order": {"agree": 1, "disagree": 0}}, "PBEsol against r²SCAN": {"on_each_member's_sign": {"agree": 2, "disagree": 0}, "on_each_pair's_order": {"agree": 1, "disagree": 0}, "mean_difference": -0.075, "mean_absolute_difference_as_percent_of_the_mean_size": 5.1, "mean_absolute_difference_in_changes_between_members_as_percent_of_their_mean_size": 8.4}, "LAK against r²SCAN": {"on_each_member's_sign": {"agree": 2, "disagree": 0}, "on_each_pair's_order": {"agree": 1, "disagree": 0}, "mean_difference": 0.0615, "mean_absolute_difference_as_percent_of_the_mean_size": 4.2, "mean_absolute_difference_in_changes_between_members_as_percent_of_their_mean_size": 6.3}}}, {"quantity": "the work of adhesion (the least, where several interfaces were parted), in J/m²", "methods_and_checks": ["Plane-wave DFT, at 0 K, with the other methods as single points. Works of adhesion missed our lab check, on 12 similar pairs, nearly all with Cu. Clean cells at 0 K differed from the measurements, most of which were made hot, by 99% of their size on average (10 too high)."], "members": [{"member": "Cu(001)", "note": "5:4 cells of Cu:NiAl, with their closest rows 27° apart and strains of up to 0.7%.", "r²SCAN": 2.96, "PBEsol": 3.11, "RPBE": 2.15}, {"member": "Mo(001)", "note": "4:5 cells of Mo:NiAl, with their closest rows 27° apart and strains of up to 0.8%.", "r²SCAN": 4.08, "PBEsol": 4.4, "RPBE": 3.34}], "agreement": {"margin": 0.05, "all methods": {"on_each_member's_sign": {"agree": 2, "disagree": 0}, "on_each_pair's_order": {"agree": 1, "disagree": 0}}, "PBEsol against r²SCAN": {"on_each_member's_sign": {"agree": 2, "disagree": 0}, "on_each_pair's_order": {"agree": 1, "disagree": 0}, "mean_difference": 0.235, "mean_absolute_difference_as_percent_of_the_mean_size": 6.7, "mean_absolute_difference_in_changes_between_members_as_percent_of_their_mean_size": 15.2}, "RPBE against r²SCAN": {"on_each_member's_sign": {"agree": 2, "disagree": 0}, "on_each_pair's_order": {"agree": 1, "disagree": 0}, "mean_difference": -0.775, "mean_absolute_difference_as_percent_of_the_mean_size": 22.0, "mean_absolute_difference_in_changes_between_members_as_percent_of_their_mean_size": 6.2}}}]}